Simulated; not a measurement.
{"formula": "FeRh2Ir2", "space_group": "Immm", "property": "Mössbauer parameters", "of": {"nucleus": "193Ir"}, "method": {"name": "r²SCAN", "program": "dft", "known_error": "These runs use the DFT code's usual PAW data, as the ground state did."}, "notes": ["The hyperfine field rests on the calculated magnetic order, leaves out its orbital and dipolar parts, which can be as large, and isn't given as a value. It has hardly been tested at this nucleus, and may be several times off.", "Spin–orbit coupling is left out, which can move the gradients at and beside Ir. In our tests it moved some heavy elements' by next to nothing, and Bi's in Bi₂Se₃ by over half.", "The gradients are those of the magnetic state, whose order, uneven filling of the orbitals or slight distortion can give a site a gradient or an asymmetry that the structure's symmetry forbids.", "The remaining notes are on the crystal's structure and ground state.", "r²SCAN puts the magnetic metals Cr, Fe and Co too low in energy beside many of their compounds, so one that has been made can seem unstable, most of all where that element is among its competing phases.", "A non-collinear magnetic order, of which none was calculated, may be lower.", "r²SCAN can give a metal moments that are too large, or that the real one lacks, and can choose the wrong order."], "values": {"sites": {"Ir": {"isomer_shift_mm_per_s": 0.63, "quadrupole_splitting_mm_per_s": -0.82, "Vzz_1e21_V_per_m2": -4.97, "asymmetry": 0.68, "Vzz_axis": "along a (towards a neighbouring Ir)", "contact_hyperfine_field_T": null}}}, "structure": {"cell": {"a": 2.71, "b": 3.728, "c": 13.499}, "sites": [["Fe", "2a", 0, 0, 0], ["Rh", "4i", 0, 0, 0.1992], ["Ir", "4i", 0, 0, 0.4031]], "relaxed_in": "r²SCAN", "starting_structure": "a calculated one from the Alexandria database"}, "ground_state": {"method": "r²SCAN", "program": "dft", "energy_above_hull_meV_per_atom": 55, "magnetic_order": "antiferromagnetic"}, "notes_on_the_results": {"notes": ["The parameters are for atoms at rest. Velocities are for the γ ray of 73 keV. The splitting has the sign of eQVzz, for the ground level's tabulated quadrupole moment Q of +751 mb (Stone, IAEA, INDC(NDS)-0833, 2021).", "At Ir the calculation gives a contact hyperfine field of size 1.1 T.", "By Löwdin's projections in the DFT code, Ir's d orbitals hold 7.93 electrons, and dxy + dx²−y² − (dxz + dyz)/2 − dz² is 0.00, with z along the axis of Vzz. These counts move charge from anions to cations, so they compare only between sites with like neighbours, and to about 0.03 electron. A positive imbalance makes Vzz more positive, but uneven p orbitals, which aren't counted, often outweigh it.", "The isomer shift is against Ir metal, from the density at the nucleus by a straight line that is fitted to the measured shifts of 7 sites. So few sites make the known error itself unsure, and five of them are complex ions, which we calculated in salts of our own choice."]}, "run_times": {"this_property": ["r²SCAN single point with electric field gradients (10 atoms, 3,240 k-points, spin-polarised): 3.1 min on 16 vCPUs (Intel Xeon).", "r²SCAN single point with electric field gradients on a coarser k-mesh as a check (10 atoms, 1,500 k-points, spin-polarised): 48 s on 16 vCPUs (Intel Xeon).", "r²SCAN single point (10 atoms, 675 k-points, spin-polarised): 53 s on 16 vCPUs (AMD EPYC).", "Together these used 77 vCPU-minutes."]}}